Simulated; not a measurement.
{"formula": "Ir3Zn2Si", "space_group": "Cmmm", "property": "orbital make-up of the electronic states", "method": {"name": "r²SCAN, with Löwdin's projections of the states", "program": "our DFT code", "known_error": "In our tests on 61 crystals, our DFT code and VASP agreed within 0.05 eV on a centre and 1 point on a share nine times in ten, but another choice of orbitals often changes a share by 10 to 60% of itself, and typically moves a centre by 0.1 eV, or by 0.3 for an early metal's d and 0.7 for a metal's p."}, "notes": ["Our DFT code projects the states on free atoms' orbitals, made orthogonal by Löwdin's method, and our own script averages over energy, so counts and shares are approximate.", "A shell's centre is the mean energy of the middle 80% of its filled states, over all its element's atoms, and its marks are the means around their 10% and 90% points. Its count includes its share of the bonds, so a formally empty shell has one too.", "In our tests against measurement (in arXiv:1505.05245 and arXiv:2007.11150), r²SCAN put the d states of Zn and Cd 1.6 to 3.2 eV too high.", "Energies are from the Fermi level, and states are counted down to −12 eV, or −17 for Zn 3d and Si 3p. A shell may have gaps between its marks, so its centre is a mean and needn't be a level. Weight in a distant band can pull a mark far out, and the centre too.", "Densities of states are of both spins, and are converged to about 5%, except beside narrow peaks and in dips. Those at the Fermi level are averaged over about 0.1 eV, so beside a steep edge they take in its tail.", "The rest of the states lies in shells that aren't named, such as most elements' outer s, or in no orbital, as between the atoms. Most metals' empty p shells aren't projected on, so their neighbours' counts and shares take in part of that weight.", "These states are calculated without spin–orbit coupling, which would split Ir 5d."], "structure": {"cell": {"a": 4.189, "b": 12.574, "c": 6.031}, "sites": [["Ir", "4k", 0, 0, 0.2582], ["Ir", "8n", 0, 0.3286, 0.2663], ["Zn", "2b", 0.5, 0, 0], ["Zn", "2c", 0.5, 0, 0.5], ["Zn", "4i", 0, 0.1664, 0], ["Si", "4j", 0, 0.1611, 0.5]], "relaxed_in": "r²SCAN", "starting_structure": "a calculated one from the Alexandria database"}, "values": {"filled_shells": {"Ir 5d": {"electrons_per_atom": 8.3, "centre_eV": -3.29, "lower_mark_eV": -6.7, "upper_mark_eV": -1.1}, "Zn 3d": {"electrons_per_atom": 10.0, "centre_eV": -7.42, "lower_mark_eV": -8.0, "upper_mark_eV": -6.0}, "Si 3p": {"electrons_per_atom": 2.9, "centre_eV": -5.72, "lower_mark_eV": -8.9, "upper_mark_eV": -2.1}}, "states_at_the_fermi_level_per_eV_per_atom": 0.17, "mean_states_per_eV_per_atom_in_ranges_from_the_fermi_level": {"−1.5 to 0 eV": 0.58, "−0.3 to 0 eV": 0.19, "0 to 0.3 eV": 0.16, "0 to 1.5 eV": 0.32}, "shares_at_the_fermi_level_percent": {"Ir 5d": 65, "Si 3p": 9, "Zn 3d": 2, "the rest": 24}, "states_at_the_fermi_level_per_eV_per_atom_of_its_element": {"Ir 5d": 0.22, "Zn 3d": 0.011, "Si 3p": 0.089}}, "ground_state": {"method": "r²SCAN", "program": "our DFT code", "energy_above_hull_meV_per_atom": 0, "magnetic_order": "none"}, "notes_on_the_results": {"notes": ["Within 1.5 eV of the Fermi level the density of states, per eV and atom and averaged over about 0.1 eV, is highest (1.05) at −1.45 eV. Within 1.5 eV of the Fermi level it is lowest (0.14) at +0.45 eV."]}, "run_times": {"this_property": ["Our DFT code, r²SCAN single point with density of states (12 atoms, 486 k-points, 3,179-point k-mesh for the density of states): 47 s on 16 vCPUs (AMD EPYC)."]}}